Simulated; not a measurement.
{"formula": "Tl2Pb3ZrSe6", "space_group": "C2/m", "property": "Bader charges", "method": {"name": "r²SCAN+rVV10, with Bader's analysis of the density", "program": "our DFT code", "known_error": "In our tests on over 100 crystals, our DFT code's and VASP's mean charges of an element differed by 0.01 e in the median, and by about 0.3 e at most, in perchlorates, where our DFT code's match a calculation with all the electrons."}, "notes": ["A Bader charge is not an oxidation state: in a salt it's usually smaller, and in an alloy it also counts how the atoms share the space.", "Our own script averages the atoms' charges, and gives any maximum of the density on a bond between two like atoms of a non-metal or metalloid to those atoms.", "The values leave out spin–orbit coupling.", "The remaining notes are on the crystal's structure and ground state.", "The ground state's two gaps alone don't show whether spin–orbit coupling has inverted the bands.", "Without spin–orbit coupling, the gap in r²SCAN+rVV10 of a compound of Pb, Bi or Po can be far wider than the real one, as it is in PbTe and Bi₂Te₃.", "With spin–orbit coupling a gap in r²SCAN+rVV10 is usually too narrow, unless the bands are inverted, so it needn't be nearer the real one than the gap without."], "values": {"mean_charges_e": {"Tl": 0.54, "Pb": 0.95, "Zr": 2.01, "Se": -0.99}, "mean_basin_volumes_Å3": {"Tl": 28.5, "Pb": 26.8, "Zr": 14.4, "Se": 31.8}}, "structure": {"cell": {"a": 7.668, "b": 13.249, "c": 7.2, "beta": 110.54}, "sites": [["Tl", "4g", 0, 0.1706, 0], ["Pb", "2c", 0, 0, 0.5], ["Pb", "4h", 0, 0.3397, 0.5], ["Zr", "2b", 0, 0.5, 0], ["Se", "4i", 0.2858, 0, 0.2416], ["Se", "8j", 0.2245, 0.3557, 0.2346]], "relaxed_in": "r²SCAN+rVV10", "starting_structure": "a calculated one from the Alexandria database"}, "ground_state": {"method": "r²SCAN+rVV10", "program": "our DFT code", "energy_above_hull_meV_per_atom": 42, "magnetic_order": "none"}, "run_times": {"this_property": ["Our DFT code, r²SCAN+rVV10 single point with Bader charges (12 atoms, 5×5×5 k-mesh): 16 s on 16 vCPUs (Intel Xeon)."]}}